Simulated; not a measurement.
{"formula": "Ba3Sr6Ir", "space_group": "Cmcm", "property": "electric field gradients and quadrupole couplings", "method": {"name": "r²SCAN", "program": "our DFT code", "known_error": "In our tests on 74 crystals, 83 quadrupole couplings of various elements lay typically 10% from the measured ones, and within 25% four times in five, though small ones can be far off."}, "notes": ["The gradients are for atoms at rest. Vzz is the tensor's principal value of largest size. A coupling is the size of eQVzz/h, for the isotope's tabulated quadrupole moment Q (Stone, IAEA, INDC(NDS)-0833, 2021). A site's number counts its element's sites in the structure's order. The gradients are calculated with harder PAW data than usual, which can change the gradients at elements other than Ir by about a tenth.", "Spin–orbit coupling is left out, which can move the gradients at and beside Ir. In our tests it moved some heavy elements' by next to nothing, and Bi's in Bi₂Se₃ by over half.", "The gradient at Ir is less sure than the known error says. In our repeats of gradients over 0.3 × 10²¹ V/m² that passed our other checks, our DFT code's and VASP's sizes differed by over a quarter at 17 of 48 sites of Ni and 12 of 44 of Ir, against 4% of all others."], "caution": "Some of these results are doubtful; see the notes after them.", "structure": {"cell": {"a": 18.69, "b": 18.769, "c": 6.083}, "sites": [["Ba", "4c", 0, 0.0939, 0.25], ["Ba", "8g", 0.168, 0.5843, 0.25], ["Sr", "4c", 0, 0.4059, 0.25], ["Sr", "4c", 0, 0.7504, 0.25], ["Sr", "8g", 0.1575, 0.251, 0.25], ["Sr", "8g", 0.1675, 0.915, 0.25], ["Ir", "4c", 0, 0.2481, 0.25]], "relaxed_in": "r²SCAN", "starting_structure": "a calculated one from the Alexandria database"}, "values": {"sites": {"Ba1": {"Vzz_1e21_V_per_m2": 1.09, "asymmetry": 0.09, "isotope": "137Ba", "quadrupole_coupling_size_MHz": 6.22, "highest_NQR_line_MHz": 3.11}, "Ba2": {"Vzz_1e21_V_per_m2": 1.47, "asymmetry": 0.2, "isotope": "137Ba", "quadrupole_coupling_size_MHz": 8.4, "highest_NQR_line_MHz": 4.23}, "Sr1": {"Vzz_1e21_V_per_m2": -5.52, "asymmetry": 0.19, "isotope": "87Sr", "quadrupole_coupling_size_MHz": 40.7, "highest_NQR_line_MHz": 6.76}, "Sr2": {"Vzz_1e21_V_per_m2": -9.58, "asymmetry": 0.06, "isotope": "87Sr", "quadrupole_coupling_size_MHz": 70.6, "highest_NQR_line_MHz": 11.8}, "Sr3": {"Vzz_1e21_V_per_m2": -4.7, "asymmetry": 0.1, "isotope": "87Sr", "quadrupole_coupling_size_MHz": 34.6, "highest_NQR_line_MHz": 5.77}, "Sr4": {"Vzz_1e21_V_per_m2": -1.2, "asymmetry": 0.61, "isotope": "87Sr", "quadrupole_coupling_size_MHz": 8.85, "highest_NQR_line_MHz": 1.43}}}, "ground_state": {"method": "r²SCAN", "program": "our DFT code", "energy_above_hull_meV_per_atom": 31, "magnetic_order": "none"}, "notes_on_the_results": {"notes": ["By Löwdin's projections, Ir's d orbitals hold 8.35 electrons, and dxy + dx²−y² − (dxz + dyz)/2 − dz² is +0.04, with z along the axis of Vzz. These counts move charge from anions to cations, so they compare only between sites with like neighbours, and to about 0.03 electron. A positive imbalance makes Vzz more positive, but uneven p orbitals, which aren't counted, often outweigh it.", "At Ba1, Ba2, Sr1, Sr2, Sr3 and Sr4, a coarser mesh of k-points may change the gradient by up to a quarter, or by 0.04 × 10²¹ V/m² where it is small.", "Where the asymmetry is near 1, Vzz's sign and axis say little."]}, "run_times": {"this_property": ["Our DFT code, r²SCAN single point with electric field gradients, 2 runs (20 atoms, 800 eV cutoff): 80 s (80 k-points) and 2.6 min (216 k-points) on 16 vCPUs (Intel Xeon).", "Our DFT code, r²SCAN single point (20 atoms, 80 k-points): 36 s on 16 vCPUs (Intel Xeon).", "Together these used 73 vCPU-minutes."]}}